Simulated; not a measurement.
{"formula": "Ti2VRh5", "space_group": "Pbam", "property": "optical response and colour of a metal", "method": {"name": "r²SCAN", "program": "dft", "known_error": "In our tests on 21 metals, its reflectance near 633 nm missed the measured one by 4 percentage points in the median, but by 19 to 28 in copper, TiN and AuAl₂, and in an earlier test by 38 in VN."}, "notes": ["The spectrum is that of independent particles, without local fields or spin–orbit coupling. The free electrons' damping isn't calculated, but taken as 0.1 eV. The transitions between bands are smeared by 0.1 eV, and their lifetimes, which would smooth peaks and dips, are left out.", "A reflectance is a flat surface's at normal incidence, and the colour is that of its mirror reflection in daylight. They and ε are means over polarisations. The film is free-standing and has that mean ε, and the sunlight is AM1.5G. The sphere is far smaller than the wavelength, and a value for a range is a mean over photon energy.", "The lowest plasmon is taken as the first energy at which ε₁ rises through zero with an ε₂ under 2, or under 5 if that zero is sharp. The strongest peak of energy loss can lie far higher. Over 8 eV ε₁ often grazes zero, so the plasmon can be many eV wide, and another zero could have counted. Its energy hasn't been tested against measurement."], "values": {"unscreened_plasma_energy_of_free_electrons_eV": 2.95, "least_unscreened_plasma_energy_over_polarisations_eV": 2.77, "polarisation_of_plasmon_and_onset": "along b", "lowest_plasmon_eV": 10.91, "interband_onset_eV": null, "reflectance_percent": {"450 nm": 61, "550 nm": 57, "633 nm": 58, "650 nm": 58}, "permittivity_at_633_nm": {"ε1": 10, "ε2": 33}, "interband_ε2": {"0.5 eV": 89, "0.75 eV": 49, "1 eV": 38, "1.25 eV": 36, "1.5 eV": 35, "2 eV": 32, "3 eV": 32, "5 eV": 9.8}, "colour_CIELAB": {"L*": 81, "a*": 1, "b*": -3, "C*": 3}, "sunlight_absorbed_by_an_opaque_piece_percent": 39, "daylight_through_a_10_nm_film_percent": 12, "width_of_hyperbolic_range_eV": 0.0, "absorption_of_a_small_sphere_in_water_um2_per_um3": {"400 to 700 nm": 7.2, "700 to 1350 nm": 3.4}, "mean_interband_ε2_from_800_to_2500_nm": 45}, "structure": {"cell": {"a": 5.346, "b": 10.404, "c": 4.05}, "sites": [["Ti", "4g", 0.1651, 0.356, 0], ["V", "2b", 0, 0, 0.5], ["Rh", "2d", 0, 0.5, 0.5], ["Rh", "4g", 0.1858, 0.1044, 0], ["Rh", "4h", 0.0926, 0.7658, 0.5]], "relaxed_in": "r²SCAN", "starting_structure": "a calculated one from the Alexandria database"}, "ground_state": {"method": "r²SCAN", "program": "dft", "energy_above_hull_meV_per_atom": 0, "magnetic_order": "none"}, "notes_on_the_results": {"notes": ["The free electrons' plasma energy is 2.95 eV (2.8 along a, 3.2 along b and 2.8 along c). The plasmon is given for light polarised along b, where the crystal conducts best. That polarisation's ε₁ first rises through zero at 0.96 eV, but with an ε₂ of 40 that is too damped to count as a plasmon. The lowest zero that is sharp, or has little loss, is the plasmon at 10.91 eV.", "For light polarised along b, the ε₂ of the transitions between bands is already over 1 at 0.3 eV, the lowest energy that is looked at, so no onset is given. A clear window, in which it stays under 1 just above the plasmon, is looked for only where the plasmon lies under 5 eV.", "At 633 nm, depending on the polarisation, it reflects 60% along a, 57% along b and 57% along c, a contrast of 3 points.", "The absorption of a small sphere of it in water has no strong, clear peak between 0.5 and 5 eV, but rises to 41 μm² per μm³ by 5 eV. The sphere's plasmon needs ε₁ near −3.5 and a small ε₂.", "From 0.41 eV to 0.95 eV, ε₁ is negative for one polarisation and positive for another, and that is the widest of several such stretches. But to count as hyperbolic it has to be larger in size than ε₂ in both, and no such range is 0.05 eV wide. Within that stretch it comes nearest at 0.81 eV, where ε is 11 + 43i along a, −12 + 46i along b and 5.0 + 48i along c."]}, "run_times": {"this_property": ["r²SCAN single point with independent-particle optics (16 atoms, 252 k-points, 126-point k-mesh for the optics, 274 bands, k·p interpolation between the k-points): 4.2 min on 4 vCPUs (Intel Xeon)."]}}